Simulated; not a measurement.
{"formula": "La6Sn2GeTe3", "space_group": "C2/m", "property": "orbital make-up of the electronic states", "method": {"name": "r²SCAN+rVV10, with Löwdin's projections of the states", "program": "our DFT code", "known_error": "In our tests on 61 crystals, our DFT code and VASP agreed within 0.05 eV on a centre and 1 point on a share nine times in ten, but another choice of orbitals often changes a share by 10 to 60% of itself, and typically moves a centre by 0.1 eV, or by 0.3 for an early metal's d and 0.7 for a metal's p."}, "notes": ["Our DFT code projects the states on free atoms' orbitals, made orthogonal by Löwdin's method, and our own script averages over energy, so counts and shares are approximate.", "A shell's centre is the mean energy of the middle 80% of its filled states, over all its element's atoms, and its marks are the means around their 10% and 90% points. Its count includes its share of the bonds, so a formally empty shell has one too.", "Energies are from the Fermi level, and states are counted down to −12 eV, or −17 for La 5d, Sn 5s, Sn 5p, Ge 4s, Ge 4p, Te 5s and Te 5p. A shell may have gaps between its marks, so its centre is a mean and needn't be a level. Weight in a distant band can pull a mark far out, and the centre too.", "Densities of states are of both spins, and are converged to about 5%, except beside narrow peaks and in dips. Those at the Fermi level are averaged over about 0.1 eV, so beside a steep edge they take in its tail.", "The rest of the states lies in shells that aren't named, such as most elements' outer s, or in no orbital, as between the atoms. Most metals' empty p shells aren't projected on, so their neighbours' counts and shares take in part of that weight.", "The d shell of La is wide enough to take in part of the neighbours' states, so its weight in the filled states and at the Fermi level can be too high.", "The f shell of La is empty in the free atom, so its count is mixed in from other states, and its weight in the filled states and at the Fermi level depends much on the projection.", "These states are calculated without spin–orbit coupling, which would split Sn 5p and Te 5p."], "structure": {"cell": {"a": 20.04, "b": 4.57, "c": 9.221, "beta": 103.6}, "sites": [["La", "4i", 0.1592, 0, 0.0858], ["La", "4i", 0.1686, 0, 0.5774], ["La", "4i", 0.4982, 0, 0.7685], ["Sn", "4i", 0.3338, 0, 0.6677], ["Ge", "2a", 0, 0, 0], ["Te", "2c", 0, 0, 0.5], ["Te", "4i", 0.332, 0, 0.1657]], "relaxed_in": "r²SCAN+rVV10", "starting_structure": "a calculated one from the Alexandria database"}, "values": {"filled_shells": {"La 5d": {"electrons_per_atom": 2.0, "centre_eV": -1.92, "lower_mark_eV": null, "upper_mark_eV": -0.4}, "La 4f": {"electrons_per_atom": 0.1, "centre_eV": -1.28, "lower_mark_eV": -4.2, "upper_mark_eV": -0.3}, "Sn 5s": {"electrons_per_atom": 1.4, "centre_eV": -6.36, "lower_mark_eV": -6.6, "upper_mark_eV": -5.6}, "Sn 5p": {"electrons_per_atom": 3.0, "centre_eV": -0.83, "lower_mark_eV": -1.7, "upper_mark_eV": -0.3}, "Ge 4s": {"electrons_per_atom": 1.4, "centre_eV": -7.18, "lower_mark_eV": -7.3, "upper_mark_eV": -6.8}, "Ge 4p": {"electrons_per_atom": 3.1, "centre_eV": -0.9, "lower_mark_eV": -1.5, "upper_mark_eV": -0.5}, "Te 5s": {"electrons_per_atom": 1.6, "centre_eV": -11.37, "lower_mark_eV": -11.5, "upper_mark_eV": -11.2}, "Te 5p": {"electrons_per_atom": 4.5, "centre_eV": -3.11, "lower_mark_eV": -3.7, "upper_mark_eV": -2.2}}, "states_at_the_fermi_level_per_eV_per_atom": 0.15, "mean_states_per_eV_per_atom_in_ranges_from_the_fermi_level": {"−1.5 to 0 eV": 0.98, "−0.3 to 0 eV": 0.33, "0 to 0.3 eV": 0.13, "0 to 1.5 eV": 0.41}, "shares_at_the_fermi_level_percent": {"La 5d": 47, "Sn 5p": 27, "La 4f": 9, "Te 5p": 7, "Ge 4p": 6, "the rest": 2}, "states_at_the_fermi_level_per_eV_per_atom_of_its_element": {"La 5d": 0.14, "La 4f": 0.028, "Sn 5s": 0.0, "Sn 5p": 0.25, "Ge 4s": 0.0, "Ge 4p": 0.11, "Te 5s": 0.001, "Te 5p": 0.045}}, "ground_state": {"method": "r²SCAN+rVV10", "program": "our DFT code", "energy_above_hull_meV_per_atom": 28, "magnetic_order": "none"}, "notes_on_the_results": {"notes": ["Part of La 5d lies far down, among the s bands, which pull its lower mark down to −6.5 eV, so that isn't given as a value.", "Within 1.5 eV of the Fermi level the density of states, per eV and atom and averaged over about 0.1 eV, is highest (1.55) at −0.70 eV. It stays above half of that from −1.33 to −0.33 eV. Within 1.5 eV of the Fermi level it is lowest (0.12) at +0.10 eV."]}, "run_times": {"this_property": ["Our DFT code, r²SCAN+rVV10 single point with density of states (12 atoms, 256 k-points, 1,800-point k-mesh for the density of states): 2.9 min on 16 vCPUs (AMD EPYC)."]}}